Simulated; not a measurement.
{"property": "adsorption energy", "adsorbate": "O", "adsorbate_name": "oxygen atom", "adsorbate_formula": "O", "surface": "bare RuAl(110)", "series": ["Adsorption of single atoms on bare RuAl(110), changing the element", "Adsorption of OHx on bare RuAl(110), changing the number of H", "Adsorption of O on bare silicides and aluminides, changing the compound"], "definition": "The energy of the slab with one adsorbate, less those of the relaxed clean slab and the free adsorbate, so that a negative one means binding. It has no zero-point, thermal or spin–orbit term.", "method": "Plane-wave PAW DFT, with a dipole correction and Gaussian smearing of 0.2 eV, extrapolated to none. r²SCAN+rVV10 relaxed the slabs at a cutoff of 570 eV with a shifted 2×2 mesh, and their energies are single points with a Γ-centred 3×3 mesh. rev-vdW-DF2, vdW-DF2 and RPBE each relaxed the lowest structure and its references again, with no search of its own (so a looser form may be lower in it) and with the slab scaled to its own lattice, at 510 eV (570 for vdW-DF2). The free adsorbate is in a box, at Γ with 0.01 eV of smearing. The DFT code's cutoffs are the middle of a smooth edge, and its single points have its search for lower electronic states. The slab's runs have no spin, though r²SCAN+rVV10 would lower the clean one's free energy at this smearing by 0.04 eV by making it magnetic, which is probably an artefact.", "slab": "The slab was cut from the bulk crystal, with 4 atomic layers. The lowest 2 are held at the bulk's places. Its cell has 32 Ru and 32 Al, and one adsorbate on one side, which is 1.00 per nm².", "search": "The learned potential PET-MAD with D3 and another learned potential proposed poses from 128 starts and 8 further moves. DFT took a few steps in 3 trials, and went on to relax 3. The search didn't look for reactions with the surface or for sites beneath it, which may lie lower. Starts were put in contact, so a barrier may lie between the gas and a structure here.", "known_errors": "Against 21 measured energies of atoms, CH₃, CO and NO on late transition metals, most at a higher coverage than ours, r²SCAN+rVV10 failed our check. It missed them by 0.55 eV on average (23% of their mean), always binding too strongly, and changes between like cases by 0.14 eV (38%). The other methods' errors in the energies were 20% in rev-vdW-DF2, 8% in vdW-DF2 and 8% in RPBE. For CO and NO alone r²SCAN+rVV10's error was 51%, and it put CO on another site on 4 of 5 metals where it is measured on top. Against the RPA on its own structures, on Cu, Ru, Mo and TiN, r²SCAN+rVV10 bound molecules more strongly by 0.42 eV on average (44%, in 38 cases), and atoms and radicals by 0.45 eV (12%, in 17). rev-vdW-DF2 did so by 21% and 13%. In 70 random cases, two searches that were at least as thorough as this one differed by over 0.05 eV in five (by up to 1.2 eV, or about 50%), and in a sixth only one of them found a minimum with the molecule whole. So a lower structure is missed in a few per cent or more. In 25 cases, 1.3 to 2 times the area moved the energy by 0.02 eV on average (1%), and 0.19 at most. On ten metallic faces two more held layers moved CO's and O's energies by 0.06 eV on average (2%), and by 0.13 at most.", "adsorption_energy_eV": {"r²SCAN+rVV10": -6.14, "rev-vdW-DF2": -6.28, "vdW-DF2": -5.93, "RPBE": -5.63}, "the_same_from_half_of_O2_eV": {"r²SCAN+rVV10": -3.31, "rev-vdW-DF2": -3.2, "vdW-DF2": -3.24, "RPBE": -2.73}, "in_r²SCAN+rVV10": {"geometry": {"about": "A bond here is a distance within 0.4 Å of the sum of two covalent radii, or 0.3 Å with H.", "binding": "It is bonded to 1 Al and 2 Ru of the surface, in a hollow with no atom of the next layer beneath it.", "bonds_to_the_surface": {"adsorbate O to surface Ru": {"ang": [2.01, 2.01], "bond_index_ICOBI": [0.48, 0.48]}, "adsorbate O to surface Al": {"ang": [1.79], "bond_index_ICOBI": [0.6]}}, "height_of_its_lowest_O_over_the_outermost_Al_and_Ru_ang": 1.09, "largest_move_in_the_slab_but_for_H_ang": {"Al": 0.21}, "shortest_distance_to_its_periodic_images_ang": 10.31}, "parts_of_the_energy_eV": {"straining_the_slab": 0.22, "joining_the_two_in_those_shapes": -6.36}, "rVV10's_term_within_the_whole_eV": -0.1, "bader_charges_e": {"net_on_the_adsorbate's_atoms": -1.22, "at_its_closest_bonds_before_and_after": {"surface Ru": [-1.84, -1.2], "surface Al": [1.72, 2.12]}}, "work_function_clean_and_covered_eV": [4.82, 4.95], "d_band_centre_of_the_clean_site_from_the_fermi_level_eV": {"Ru": -0.92}, "moments_muB": {"free_adsorbate": 2.0, "clean_slab": 0.0, "slab_with_the_adsorbate": 0.0, "of_which_on_the_adsorbate_by_hirshfeld": 0.0}, "vibrations": {"about": "Harmonic and unscaled. The slab is fixed but for atoms bonded to the adsorbate (unless 6.5 or more times as heavy as their partner), so some modes are partly the slab's. The zero-point change is with all of it fixed. The adsorbed list has only modes with over 12% of their kinetic energy on the adsorbate. Modes against the surface are rough, and those under 100 cm⁻¹ aren't listed.", "adsorbed_per_cm": [649], "change_of_zero_point_energy_on_adsorption_eV": 0.08}, "other_relaxed_structures": [{"binding": "It is bonded to 2 Al and 2 Ru of the surface.", "closest_bonds": ["adsorbate O to surface Al, 1.83 Å", "adsorbate O to surface Al, 1.83 Å"], "energy_from_the_same_zero_eV": -6.07}], "structure": {"about": "In Å, from the slab's nearest atom, with z along the outward normal.", "cell_ang": [[11.907, 0.0, 0.0], [-5.954, 8.42, 0.0], [0.0, 0.0, 23.0]], "adsorbate": ["O 0.00 1.44 1.06"], "nearest_atoms_of_the_slab": ["Al 0.00 0.00 0.00", "Ru -1.46 2.34 0.01", "Ru 1.46 2.35 0.01", "Al 0.00 4.51 -0.07", "Al 0.00 2.31 -2.14", "Al 2.97 0.19 -0.06", "Al -2.97 0.18 -0.06", "Ru -1.48 0.21 -2.11", "Ru 1.48 0.21 -2.11", "Ru -1.51 -1.98 -0.04"]}}, "as_the_other_functionals_relaxed_it": {"rev-vdW-DF2": {"lattice_longer_by_percent": 0.5, "bond_from_its_O_to_Ru_ang": 2.02}, "vdW-DF2": {"lattice_longer_by_percent": 2.7, "bond_from_its_O_to_Al_ang": 1.8}, "RPBE": {"lattice_longer_by_percent": 1.5, "bond_from_its_O_to_Ru_ang": 2.04}}, "orbital_levels_from_the_vacuum_eV": {"about": "An empty level within 1.2 eV of the vacuum is left out.", "r²SCAN+rVV10": {"free_adsorbate": {"highest_filled": -7.89, "lowest_empty": -5.43}}}, "runs_below": "They are those on the slab with its adsorbate, and any that ran out of memory. The references' had like inputs, and are left out with their warnings. The first steps were stopped after six on purpose, which the DFT code can call a failure.", "run_times": ["relaxations with a learned potential, and not DFT (65 atoms): 5 s on one shared H100.", "search for poses with the learned potential PET-MAD-S 1.6.0 and D3 (65 atoms): 263 s on 16 vCPUs (AMD EPYC).", "r²SCAN+rVV10 first steps from several poses in the DFT code (65 atoms): 296 s on 8 vCPUs (AMD EPYC).", "r²SCAN+rVV10 relaxation (65 atoms): 109 s on 8 vCPUs (AMD EPYC).", "r²SCAN+rVV10 forces at displaced structures, for vibrations, in the DFT code (65 atoms): 845 s on 8 vCPUs (AMD EPYC).", "r²SCAN+rVV10 single point, 2 runs (65 atoms): 244 to 443 s each on 8 vCPUs (AMD EPYC).", "rev-vdW-DF2 relaxation (65 atoms): 65 s on 8 vCPUs (AMD EPYC).", "rev-vdW-DF2 single point (65 atoms): 63 s on 8 vCPUs (AMD EPYC).", "vdW-DF2 relaxation (65 atoms): 93 s on 8 vCPUs (AMD EPYC).", "vdW-DF2 single point (65 atoms): 62 s on 8 vCPUs (AMD EPYC).", "RPBE relaxation (65 atoms): 43 s on 8 vCPUs (AMD EPYC).", "RPBE single point (65 atoms): 64 s on 8 vCPUs (AMD EPYC)."]}